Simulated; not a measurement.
{"formula": "Zr2TiInN", "space_group": "P4/mmm", "property": "optical response and colour of a metal", "method": {"name": "r²SCAN", "program": "dft", "known_error": "In our tests on 21 metals, its reflectance near 633 nm missed the measured one by 4 percentage points in the median, but by 19 to 28 in copper, TiN and AuAl₂, and in an earlier test by 38 in VN."}, "notes": ["The spectrum is that of independent particles, without local fields or spin–orbit coupling. The free electrons' damping isn't calculated, but taken as 0.1 eV. The transitions between bands are smeared by 0.1 eV, and their lifetimes, which would smooth peaks and dips, are left out.", "A reflectance is a flat surface's at normal incidence, and the colour is that of its mirror reflection in daylight. They and ε are means over polarisations. The film is free-standing and has that mean ε, and the sunlight is AM1.5G. The sphere is far smaller than the wavelength, and a value for a range is a mean over photon energy.", "These are the figures of the magnetic order that is given, and can change much with that order. The plasma energy and colour can be far off if the moments are false.", "The lowest plasmon is taken as the first energy at which ε₁ rises through zero with an ε₂ under 2, or under 5 if that zero is sharp. The strongest peak of energy loss can lie far higher. Over 8 eV ε₁ often grazes zero, so the plasmon can be many eV wide, and another zero could have counted. Its energy hasn't been tested against measurement.", "The remaining notes are on the crystal's structure and ground state.", "r²SCAN can give a metal moments that are too large, or that the real one lacks, and can choose the wrong order."], "structure": {"cell": {"a": 4.586, "c": 4.084}, "sites": [["Zr", "2e", 0, 0.5, 0.5], ["Ti", "1a", 0, 0, 0], ["In", "1c", 0.5, 0.5, 0], ["N", "1b", 0, 0, 0.5]], "relaxed_in": "r²SCAN", "starting_structure": "a calculated one from the Alexandria database"}, "values": {"unscreened_plasma_energy_of_free_electrons_eV": 1.89, "least_unscreened_plasma_energy_over_polarisations_eV": 1.59, "polarisation_of_plasmon_and_onset": "across c", "lowest_plasmon_eV": 15.92, "interband_onset_eV": null, "reflectance_percent": {"450 nm": 57, "550 nm": 51, "633 nm": 51, "650 nm": 51}, "permittivity_at_633_nm": {"ε1": 8.2, "ε2": 22}, "interband_ε2": {"0.5 eV": 57, "0.75 eV": 48, "1 eV": 30, "1.25 eV": 21, "1.5 eV": 18, "2 eV": 21, "3 eV": 15, "5 eV": 7.5}, "colour_CIELAB": {"L*": 77, "a*": 1, "b*": -4, "C*": 4}, "sunlight_absorbed_by_an_opaque_piece_percent": 47, "daylight_through_a_10_nm_film_percent": 20, "width_of_hyperbolic_range_eV": 0.0, "absorption_of_a_small_sphere_in_water_um2_per_um3": {"400 to 700 nm": 12, "700 to 1350 nm": 5.3}, "mean_interband_ε2_from_800_to_2500_nm": 33}, "ground_state": {"method": "r²SCAN", "program": "dft", "energy_above_hull_meV_per_atom": 37, "magnetic_order": "antiferromagnetic"}, "notes_on_the_results": {"notes": ["The free electrons' plasma energy is 1.89 eV (2.0 across c and 1.6 along c). The plasmon is given for light polarised across c, where the crystal conducts best. That polarisation's ε₁ first rises through zero at 0.20 eV, but with an ε₂ of 89 that is too damped to count as a plasmon. The lowest zero that is sharp, or has little loss, is the plasmon at 15.92 eV.", "Up to 8 eV, the mean ε₂ of the transitions between bands has a local peak of 9.5 at 6.3 eV. For light polarised across c, the ε₂ of the transitions between bands is already over 1 at 0.3 eV, the lowest energy that is looked at, so no onset is given. A clear window, in which it stays under 1 just above the plasmon, is looked for only where the plasmon lies under 5 eV.", "The absorption of a small sphere of it in water has no strong, clear peak between 0.5 and 5 eV, but rises to 63 μm² per μm³ by 5 eV. The sphere's plasmon needs ε₁ near −3.5 and a small ε₂.", "From 4.89 eV to 5.64 eV, ε₁ is negative for one polarisation and positive for another, and that is the widest of several such stretches. But to count as hyperbolic it has to be larger in size than ε₂ in both, and no such range is 0.05 eV wide. Within that stretch it comes nearest at 5.24 eV, where ε is −1.8 + 6.3i across c and 1.6 + 6.4i along c."]}, "run_times": {"this_property": ["r²SCAN single point with independent-particle optics (10 atoms, 486 k-points, 137 bands, k·p interpolation between the k-points, spin-polarised): 3.2 min on 4 vCPUs (AMD EPYC)."]}}